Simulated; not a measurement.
{"formula": "NaPbPdF6", "space_group": "P4_2nm", "property": "magnetic ground state among collinear orders", "method": {"name": "r²SCAN", "program": "dft", "known_error": "On insulators without a U in our tests, it told rightly whether a magnet has a net moment or is an antiferromagnet in 124 of 135, missed measured ordered moments by 0.4 μB on average, and gave an order to 9 of 22 that really have none. Its competing phases and elements may have used any of our builds. Put on one zero, their energies agreed within 0.13 meV per atom in nine of ten, but about one magnetic run in fifty ended in another state."}, "notes": ["The moments are spins alone, and a site's is that within a sphere whose radius is about 0.4 of its atom's shortest bond.", "A label such as F1 counts that element's sites, in the structure's order.", "The values with spin–orbit coupling rest on a further run, with no atom moved and the spins started along c. All the others leave it out."], "caution": "Some of these results are doubtful; see the notes after them.", "structure": {"cell": {"a": 5.183, "c": 10.631}, "sites": [["Na", "2a", 0, 0, 0], ["Pb", "2a", 0, 0, 0.3367], ["Pd", "2a", 0, 0, 0.6666], ["F", "4c", 0.1771, 0.1771, 0.8204], ["F", "4c", 0.1897, 0.1897, 0.5188], ["F", "4c", 0.2357, 0.2357, 0.1633]], "relaxed_in": "r²SCAN", "starting_structure": "a calculated one from the Alexandria database"}, "values": {"magnetic_order": "ferromagnetic", "kind_of_order_is_decided_in_this_method": false, "net_moment_μB_per_formula_unit": 1.0, "magnetisation_T": 0.082, "site_moments_μB": {"Pd": 0.63, "F1": 0.08, "F2": 0.07}, "with_spin_orbit": {"sizes_of_spin_moments_μB": {"Pd": 0.63}, "net_spin_moment_μB_per_formula_unit": 1.0}, "without_it_on_the_same_k_points": {"sizes_of_spin_moments_μB": {"Pd": 0.63}, "net_spin_moment_μB_per_formula_unit": 1.0}, "list_of_orders": [{"order": "spins opposed in none of the Pd–Pd pairs at 5.18 Å and all at 6.46 Å", "energy_meV_per_magnetic_atom": -0.1}, {"order": "spins opposed in none of the Pd–Pd pairs at 5.18 Å and half at 6.46 Å", "energy_meV_per_magnetic_atom": 0.0}, {"order": "parallel spins", "energy_meV_per_magnetic_atom": 0}, {"order": "spins opposed in half of the Pd–Pd pairs at 5.18 Å and half at 6.46 Å", "energy_meV_per_magnetic_atom": 1.0}, {"order": "spins opposed in all of the Pd–Pd pairs at 5.18 Å and half at 6.46 Å", "energy_meV_per_magnetic_atom": 1.9}]}, "ground_state": {"method": "r²SCAN", "program": "dft", "energy_above_hull_meV_per_atom": 61}, "notes_on_the_results": {"notes": ["By their coarse meshes of k-points, the list's energies can be several meV off.", "The magnetic order is undecided, since the lowest states are too close to rank with confidence. One of them has opposed spins and no net moment, and the values are for another.", "No state is clearly lower than this one, of those found from eight collinear starts. The list's distances and energies, per Pd, are from rougher runs with fewer k-points, on the structure relaxed from parallel spins. With the full k-points, and relaxed only where that promised a gain, the best other state lies 0.1 meV per Pd lower. That is so slight that parallel spins are shown by convention. In the rougher runs, an opposed order at +1.0 meV per Pd has a gap in r²SCAN that is 0.16 eV wider than parallel spins'. The list leaves out the state without moments, which lies at +401.", "Without a U, the gap in r²SCAN of a compound with moments on an open d shell can be several times too narrow."]}}